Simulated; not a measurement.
{"formula": "MnPdTe4", "space_group": "C2/m", "property": "band gap", "method": {"name": "HSE06, without phonons or spin–orbit coupling", "program": "dft", "known_error": "In our tests HSE06 left no gap in two magnets that are measured to have one of about 1 eV or more."}, "notes": ["The calculation keeps the crystal's symmetry, so it could miss a gap that needs orbitals or charges to order, or atoms to pair.", "The remaining notes are on the crystal's structure and ground state.", "r²SCAN+rVV10 can give a metal moments that are too large, or that the real one lacks, and can choose the wrong order."], "structure": {"cell": {"a": 13.082, "b": 3.99, "c": 6.973, "beta": 123.24}, "sites": [["Mn", "2a", 0, 0, 0], ["Pd", "2d", 0, 0.5, 0.5], ["Te", "4i", 0.1301, 0, 0.4663], ["Te", "4i", 0.3695, 0, 0.0357]], "relaxed_in": "r²SCAN+rVV10", "starting_structure": "a calculated one, made by putting other elements into a structure from the Materials Project or the Crystallography Open Database and relaxing it with the learned potential PET-OMat"}, "values": {"band_gap_eV": 0.0}, "ground_state": {"method": "r²SCAN+rVV10", "program": "dft", "energy_above_hull_meV_per_atom": 24, "band_gap_eV": 0.0, "band_gap_with_spin_orbit_eV": 0.0, "magnetic_order": "antiferromagnetic"}, "run_times": {"this_property": ["HSE06 single point with band energies (12 atoms, 54 k-points, bands at 10 k-points, spin-polarised): 98 s on 16 vCPUs (AMD EPYC).", "HSE06 single point with band energies (12 atoms, 54 k-points, bands at 10 k-points, spin-polarised): 54 s on 32 vCPUs (AMD EPYC).", "PBEsol+U single point, 2 runs (12 atoms, 15 k-points, spin-polarised): 9 to 10 s each on 4 vCPUs (AMD EPYC).", "PBEsol+U search for the lowest filling of the orbitals (12 atoms, 15 k-points, spin-polarised, light settings): 21 s on 4 vCPUs (AMD EPYC).", "Together these used 58 vCPU-minutes."]}}